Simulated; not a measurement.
{"formula": "Pd2CuAu4", "space_group": "C2/m", "property": "electric field gradients and quadrupole couplings", "method": {"name": "r²SCAN", "program": "our DFT code", "known_error": "These runs use's own PAW data, which differ from the ground state's."}, "notes": ["The gradients are for atoms at rest. Vzz is the tensor's principal value of largest size. A coupling is the size of eQVzz/h, for the isotope's tabulated quadrupole moment Q (Stone, IAEA, INDC(NDS)-0833, 2021). A site's number counts its element's sites in the structure's order.", "Spin–orbit coupling is left out, which can move the gradients at and beside Au. In our tests it moved some heavy elements' by next to nothing, and Bi's in Bi₂Se₃ by over half."], "caution": "Some of these results are doubtful; see the notes after them.", "values": {"sites": {"Pd": {"Vzz_1e21_V_per_m2": -1.62, "asymmetry": 0.0, "isotope": "105Pd", "quadrupole_coupling_size_MHz": 25.9, "highest_NQR_line_MHz": 7.77}, "Cu": {"Vzz_1e21_V_per_m2": 0.86, "asymmetry": 0.22, "isotope": "63Cu", "quadrupole_coupling_size_MHz": 4.57, "highest_NQR_line_MHz": 2.3}, "Au1": {"Vzz_1e21_V_per_m2": 3.67, "asymmetry": 0.22, "Vzz_axis": "along its bonds to Au and Cu", "isotope": "197Au", "quadrupole_coupling_size_MHz": 48.5, "highest_NQR_line_MHz": 24.4}, "Au2": {"Vzz_1e21_V_per_m2": 1.81, "asymmetry": 0.85, "Vzz_axis": "at 50° to its shortest bond (to Pd)", "isotope": "197Au", "quadrupole_coupling_size_MHz": 24.0, "highest_NQR_line_MHz": 13.4}}}, "structure": {"cell": {"a": 8.838, "b": 4.012, "c": 6.373, "beta": 99.15}, "sites": [["Pd", "4i", 0.4293, 0, 0.2812], ["Cu", "2a", 0, 0, 0], ["Au", "4i", 0.14, 0, 0.4218], ["Au", "4i", 0.2883, 0, 0.863]], "relaxed_in": "r²SCAN", "starting_structure": "a calculated one from the Alexandria database"}, "ground_state": {"method": "r²SCAN", "program": "our DFT code", "energy_above_hull_meV_per_atom": 12, "magnetic_order": "none"}, "notes_on_the_results": {"notes": ["By Löwdin's projections in our DFT code, Au1's d orbitals hold 9.75 electrons, and dxy + dx²−y² − (dxz + dyz)/2 − dz² is 0.00, with z along the axis of Vzz; Au2's d orbitals hold 9.76 electrons, and dxy + dx²−y² − (dxz + dyz)/2 − dz² is −0.01, with z along the axis of Vzz. These counts move charge from anions to cations, so they compare only between sites with like neighbours, and to about 0.03 electron. A positive imbalance makes Vzz more positive, but uneven p orbitals, which aren't counted, often outweigh it.", "The gradient at Pd is what is left of large parts that cancel. In our repeats of gradients over 0.3 × 10²¹ V/m² that passed our other checks, our DFT code's and VASP's sizes differed by over a quarter at 3 of 36 sites of Pd.", "The gradient at Au1 and Au2 is less sure than the known error says. Those of linear gold(I) were 11 to 38% too small, and those of square-planar gold(III) up to 1.9 mm/s off, most of all where the measured one is near zero.", "At Pd and Cu, a coarser mesh of k-points may change the gradient by up to a quarter, or by 0.04 × 10²¹ V/m² where it is small.", "Where the asymmetry is near 1, Vzz's sign and axis say little."]}, "run_times": {"this_property": ["Our DFT code, r²SCAN single point with electric field gradients (7 atoms, 3,520 k-points): 41 s on 16 vCPUs (Intel Xeon).", "Our DFT code, r²SCAN single point with electric field gradients on a coarser k-mesh as a check (7 atoms, 1,728 k-points): 3.1 min on 4 vCPUs (Intel Xeon).", "Our DFT code, r²SCAN single point (7 atoms, 784 k-points): 40 s on 4 vCPUs (AMD EPYC).", "Together these used 26 vCPU-minutes."]}}